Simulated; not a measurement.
{"formula": "Nb0.25V0.75Al3", "space_group": "I4/mmm", "property": "random alloy", "of": {"alloy": "Nb1-xVxAl3", "x": 0.75}, "method": {"name": "r²SCAN on a special quasirandom cell of 64 atoms, at 0 K and without the entropy of mixing", "program": "The DFT code, and icet 4.0 for the arrangement", "known_error": "We have no test on such alloys, and in our tests on eight alloys of two metals, the mixing energy missed the measured or fitted one by 17 meV per atom on average, and by 48 in Cu–Au."}, "notes": ["Neither end member was found to have moments, and the cell was calculated without spin.", "The cell holds only 4 Nb atoms, so it is a rough stand-in for a random alloy.", "The distances are means over each shared site's 12 nearest atoms.", "The formation energy is relative to bcc V, bcc Nb and fcc Al.", "Our list of phases has no other structure of this formula, so none was compared."], "values": {"mixing_energy_meV_per_atom": 6.4, "interaction_parameter_eV_per_shared_site": 0.137, "formation_energy_eV_per_atom": -0.366, "density_g_per_cm3": 4.0, "volume_Å3_per_atom": 14.79, "volume_above_vegards_law_percent": 0.2, "mean_nearest_neighbour_distances_Å": {"Nb–Al": 2.79, "V–Al": 2.75}}, "structure": {"cell": {"a": 3.768, "c": 8.333}, "sites": [[{"Nb": 0.25, "V": 0.75}, "2a", 0, 0, 0], ["Al", "2b", 0, 0, 0.5], ["Al", "4d", 0, 0.5, 0.25]], "relaxed_in": "r²SCAN", "starting_structure": "one between the relaxed NbAl3 and VAl3, both begun in the structure of NbAl3, which is a calculated one from the Materials Project"}, "ground_state": {"method": "r²SCAN", "program": "dft", "energy_above_hull_meV_per_atom": 6}, "notes_on_the_results": {"notes": ["The mixing energy takes the end members on the cell's own k-points, and would be 6.4 meV per atom with them on their usual meshes. In our tests on small cells of metals, the k-points left errors of up to 4 meV per atom in the mixing energy.", "The structure is the supercell's average, in NbAl3's symmetry, and the atoms lie up to 0.06 Å from its sites. A learned potential took the relaxation's first steps, and DFT finished it."]}, "run_times": {"this_property": ["r²SCAN single point, 11 runs: from 1 s (4 atoms, 600 k-points, light settings) to 11 s (8 atoms, 300 k-points, spin-polarised, light settings) on 4 vCPUs, summing to 56 s.", "r²SCAN single point, 3 runs: from 10 s (4 atoms, 2,400 k-points) to 4.0 min (64 atoms, 150 k-points) on 16 vCPUs (AMD EPYC), summing to 4.3 min.", "r²SCAN relaxation, 2 runs (4 atoms, 600 k-points, 4 steps): 4 to 6 s each on 4 vCPUs (AMD EPYC).", "r²SCAN relaxation, 3 runs (4 steps): from 5 s (4 atoms, 3,888 k-points) to 3.5 min (64 atoms, 48 k-points) on 16 vCPUs (AMD EPYC), summing to 3.8 min.", "r²SCAN single point with band energies, 6 runs (4 atoms): from 2 s (800 k-points, bands at 20 k-points) to 4 s (800 k-points, bands at 278 k-points) on 4 vCPUs (AMD EPYC), summing to 16 s.", "r²SCAN single point with band energies, 2 runs (4 atoms): 3 s (864 k-points, bands at 1,223 k-points) and 6 s (800 k-points, bands at 969 k-points) on 16 vCPUs (AMD EPYC).", "The learned potential PET-OMat, first guess at the structure, which DFT may not use (4 atoms): 7 s on 4 vCPUs (Intel Xeon).", "The learned potential PET-MAD, relaxations of the shaken end members, with the choice of their supercell, 2 runs: 21 s (64 atoms) and 29 s (120 atoms) on 4 vCPUs (Intel Xeon).", "HSE06 single point with band energies, 2 runs (4 atoms, 245 k-points, bands at 6 k-points): 21 to 23 s each on 16 vCPUs (AMD EPYC).", "icet and the learned potential PET-MAD, search for a special quasirandom structure, and its relaxation to start DFT from (64 atoms): 22 s on 4 vCPUs (Intel Xeon).", "Together these used 2.6 vCPU-hours.", "Its runs, timed or not, include those on its pure end members."]}}